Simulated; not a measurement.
{"fragment": "Al(CH3)3", "formula": "AlC3H9", "covered_by": "F*, 14 in the cell, or 13.0 a nm²", "face": "RuAl(100)", "about": "Part of a network of reactions for the thermal atomic layer deposition of RuAl on itself. The slab was cut from the crystal at rev-vdW-DF2's lattice (a = 2.993 Å), and is 8.8 Å thick, with its lowest 57% of atoms held and Al outermost. In rev-vdW-DF2 it had the lowest surface energy of 8 endings of 5 low-index faces that aren't polar, each in its smallest cell, at chemical potentials midway between those of the film's equilibria with its two neighbouring solids. In rev-vdW-DF2's tests of this slab with Cl, CO and an adatom, a finer k-mesh than the energies' moved an energy of adsorption by up to 0.02 eV (0.9%), a wider cell (where the site was the same) by 0.02 eV (0.9%), and more held layers by 0.02 eV (1.2%), where the percentages are of those energies' mean size.", "method": "Plane-wave PAW DFT in our DFT code. rev-vdW-DF2 made the structures and vibrations, from starts that learned potentials proposed, and r²SCAN+rVV10, optB88-vdW and RPBE are single points on those structures. optB88-vdW is close kin to rev-vdW-DF2, so their agreement shows little. RPBE has no dispersion, so it binds large fragments too weakly, to the slab and to each other. A star marks what is adsorbed. Energies are electronic, with no zero-point energy unless they say so. PET-MAD ran with D3 dispersion. The slab is Al48Ru36, with its lowest 48 atoms held, in a cell of 1.07 nm² by 27.5 Å, with a dipole correction. Its k-mesh is 2×2 shifted for structures and 3×3 for energies, which are extrapolated from a Gaussian smearing of 0.2 eV. Each energy had a search for lower electronic states. rev-vdW-DF2's also tested for a magnet, and the other methods have spin only where it found one. In a bond or a structure the slab's atoms are marked (s) and the layer's (l), and z is from the slab's highest atom under the layer alone. Atoms count as bonded within 1.22 times the sum of their covalent radii plus 0.1 Å, and hollows of different stacking aren't told apart. Wavenumbers are with the slab held still, so by the reduced mass the stretch of a bond to one of its atoms is too low, by up to about half where that atom is much the lighter. The layer is held still too, so the stretch of a heavy atom's bond to one of its light atoms can be several times too low. The layer's copies are spectators, and whatever the equation names is added to them. Every structure has that same count, which stay whole on the slab but are arranged anew, and its energy is taken against the layer alone, as its own search arranged it, which needn't be the lowest way. What is added can squeeze the spectators into the rest of a small cell, which can cost more than on a wide face at this coverage. Only a metal atom that is added, bare or in a complex, may bond to spectators, and not if one of its ligands is their like. Any other bond to one counts as another species, and so as another step. Whether such a layer would form, or last at a process's temperature, isn't tested here.", "the_layer_alone_in_rev-vdW-DF2": {"copies_by_their_bonds": {"F to 2 Al": 10, "F to 1 Al": 4}, "it_rebuilds_the_face": "It moves atoms of the slab by up to about 1.0 Å."}, "known_errors": ["Against 9 binding energies of H, O and small molecules on Ru, Rh and Ir, derived from measurements, the mean absolute error was 0.33 eV (29% of the mean size) in rev-vdW-DF2, 0.49 (43%) in r²SCAN+rVV10, 0.33 (29%) in optB88-vdW and 0.29 (25%) in RPBE. In rev-vdW-DF2, all of them were too strong. RPBE's error is mostly that of NH₃ and two alkanes, which it binds too weakly or not at all. In rev-vdW-DF2, 7 differences between them of over 0.2 eV (0.61 on average) were 25% off, and 100% had the right sign. So rev-vdW-DF2 missed our pass mark (0.2 eV and 25%, with differences under 50% off and 85% right in sign). Trends between faces are barely tested. No measured case had a halogen, a precursor or a large ligand, or was on Mo or a compound.", "In all 26 whole reactions that were checked against tabulated enthalpies (of metal halides, carbonyls and RuO₄), all four methods put the way from the gaseous precursor to the film too far uphill, by a mean 1.6 to 1.9 eV a molecule (47% to 57% of the mean size). Their spread doesn't show this error, and how it's shared among the steps is unknown.", "That check is of clean faces. Among spectators only two values were checked, water's binding among O on Ru and CO's barrier to burning among O on Rh (with 0.44 of a layer, against the measured 0.5), and the mean absolute error was 0.18 eV (20% of the mean size) in rev-vdW-DF2, 0.33 (37%) in r²SCAN+rVV10, 0.18 (21%) in optB88-vdW and 0.27 (30%) in RPBE. These are too few for a pass.", "A lower arrangement may exist. A fragment that is no step's reactant has seldom had such a start.", "Of 161 random states and tops on covered faces, a search twice as long from another seed found one lower by over 0.1 eV for 29 (18%), by 1.12 eV at most, and only a higher one for 25. It found one for 1 of the 2 that had none.", "In 14 random cases with no spin in the narrower cells, VASP's r²SCAN+rVV10 gave the saddles' heights over their two ends within 0.008 eV of this program's on average (1.0% of their mean size), and 0.04 eV at worst."], "search": "The learned potential PET-MAD relaxed 112 starts, and then 96 changes to the lowest. The starts brought the free molecule down onto the layer or into a hole in it, or took its poses from the clean face, so a lower form may lie behind a barrier. Some were set aside, as it broke up (7 starts); one of the slab's atoms left its site (1 start). Another learned potential relaxed the lowest again. DFT relaxed 6 of the proposed structures.", "reaction": "Al(CH3)3(g) → Al(CH3)3*", "its_energy_eV": {"covered": {"rev-vdW-DF2": -1.16, "r²SCAN+rVV10": -1.34, "optB88-vdW": -1.28, "RPBE": 0.11, "range": "1.45 eV, 149% of their mean size (0.18 eV without RPBE)", "signs": "differ, but only by RPBE's"}, "clean": {"rev-vdW-DF2": -1.49, "r²SCAN+rVV10": -1.71, "optB88-vdW": -1.47, "RPBE": -0.55}}, "rise_from_the_clean_face_eV": {"rev-vdW-DF2": 0.33, "r²SCAN+rVV10": 0.37, "optB88-vdW": 0.19, "RPBE": 0.66, "range": "0.47 eV, 121% of their mean size (0.18 eV without RPBE)", "signs": "agree"}, "in_rev-vdW-DF2": {"bonded": "C to 1 Al; Al to a spectator's F", "bonded_on_the_clean_face": "Al to 4 Al and 1 Ru; C to 1 Al (×2)", "bonds_to_the_slab_Å": {"C6–Al(s)": [2.05]}, "own_bonds_Å": {"Al1–C2": 1.94, "Al1–C6": 2.52, "Al1–C10": 1.94}, "bader_charge_e": 0.17, "bader_charges_e": {"Al1": 2.31, "C2": -0.75, "C6": -0.73, "C10": -0.75}, "work_function_eV": {"the_layer_alone": 6.66, "with_it": 5.09}, "to_the_nearest_spectators_Å": ["Al1–F(l) 1.82", "H7–F(l) 2.40", "H9–F(l) 2.41"], "structure_Å": "Al1 0.00 0.00 2.62; C2 0.81 1.54 3.47; H3 0.02 2.21 3.83; H4 1.46 2.13 2.81; H5 1.40 1.24 4.34; C6 1.78 -1.19 1.28; H7 0.81 -1.67 1.50; H8 2.55 -1.70 1.88; H9 1.85 -0.11 1.51; C10 -1.11 -1.34 3.47; H11 -2.04 -0.87 3.82; H12 -0.61 -1.77 4.35; H13 -1.40 -2.18 2.81; Al(s) 1.93 -1.29 -0.76; F(l) -0.64 0.42 0.96; F(l) -0.99 -2.93 0.53; F(l) 2.32 2.04 0.53"}, "notes": ["Al(CH3)3* is bound differently on the clean face (Al to 4 Al and 1 Ru; C to 1 Al (×2)), so the two faces' values are of unlike states."], "notes_on_the_results": {"doubts": ["Al(CH3)3*, with the layer, moves an atom of the slab by about 0.91 Å, so it doesn't simply lie on the face as that was cut."]}, "run_times": ["a search for a fragment's layers with the learned potential PET-MAD (109 atoms): 2,915 s on 16 vCPUs (AMD EPYC).", "anneals by molecular dynamics, and relaxations with a learned potential, and not DFT (98 atoms): 119 s on one shared H100.", "relaxations with a learned potential, and not DFT, 2 runs (98 to 111 atoms): 1 to 2 s each on one shared H100.", "rev-vdW-DF2 relaxation of a slab in our DFT code, 11 runs (98 to 111 atoms): 76 to 417 s each on 16 vCPUs (AMD EPYC, Intel Xeon).", "rev-vdW-DF2 single point on a slab in our DFT code, with a search for lower electronic states, 4 runs (98 to 111 atoms): 65 to 1,124 s each on 16 vCPUs (AMD EPYC, Intel Xeon).", "a search for a fragment's poses with the learned potential PET-MAD (97 atoms): 335 s on 16 vCPUs (AMD EPYC).", "a search for a fragment's poses among spectators with the learned potential PET-MAD (111 atoms): 875 s on 16 vCPUs (AMD EPYC).", "r²SCAN+rVV10 single point on a slab in our DFT code, with a search for lower electronic states, 2 runs (98 to 111 atoms): 108 to 244 s each on 16 vCPUs (AMD EPYC, Intel Xeon).", "optB88-vdW single point on a slab in our DFT code, with a search for lower electronic states, 2 runs (98 to 111 atoms): 55 to 79 s each on 16 vCPUs (AMD EPYC, Intel Xeon).", "RPBE single point on a slab in our DFT code, with a search for lower electronic states, 2 runs (98 to 111 atoms): 24 to 36 s each on 16 vCPUs (AMD EPYC).", "rev-vdW-DF2 force constants of an adsorbate by finite differences in our DFT code, 3 runs (111 atoms): 576 to 1,380 s each on 16 vCPUs (AMD EPYC, Intel Xeon)."]}